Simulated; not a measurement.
{"material": "amorphous SiO₂/largely crystalline HfO₂ with an oxide layer of 75% Nb and 25% Ac", "family": "dipole layers between amorphous silica and largely crystalline hafnia", "design": {"dopant": "Ac", "codopant": "Nb", "share": 75}, "added_cations_1e14_per_cm2": {"Ac": 1.81, "Nb": 5.44}, "method": "Learned potentials made this structure. NEP89 quenched the two films, and PET-MAD relaxed them, and then, with every mass set to 25 u, melted the middle of the stack at 5000 K, held it at 3200 K for 4.5 ps, cooled it to 1400 K in 9 ps and then to 100 K, and relaxed it. r²SCAN at 500 eV (PAW, Γ point, dipole correction) then relaxed it for up to 12 steps, towards 0.12 eV/Å. Atoms tagged 0 stayed where the potentials put them, and those tagged 2 moved as one body. The undoped stacks' and crystalline oxides' values were calculated beforehand in the DFT code, with the same PAW files. A threshold shift is the vacuum step of a blank, which is the same stack with a layer of HfO₂, less this stack's.", "check_against_measurements": "This method missed its check: for six elements, differences between mean shifts were 0.32 V off, where 0.25 was allowed and predicting no change gives 0.44. That supports a large change's direction, and not its size. The other quantities are unchecked. No measured shift was compared for Ac. No measured shift was compared for Nb.", "limits": "There is no silicon channel, gate metal or fixed charge, and the layer was put at the interface by hand. The potentials have no explicit long-range electrostatics. PET-MAD's energies favour large dipoles more than r²SCAN's do, so it probably exaggerates differences between layers. The slab's free faces can set its gap. The melt's height is fixed by an assumed volume for each oxide, which the added thickness mostly repeats.", "note": "This is one small glass. Its step scatters from glass to glass by 0.6 to 1.2 V, depending on the layer, so only the mean of many is a prediction. A state's shares are as the DFT code divides it among the atoms, and another division would give other shares.", "zero_of_the_shifts": "The blank only adds HfO₂ to HfO₂, which should shift nothing, yet its vacuum step lies 0.26 ± 0.05 V from that of the stack with no layer, for an unknown cause. So the zero of these shifts is unsure by about that much, and those from the blank were mostly more negative than the measured ones. This layer's mean shift is negative from the blank and positive from the stack with no layer, so the calculation doesn't show which way it moves a threshold.", "threshold_shift_of_all_cells_V": {"mean": -0.181, "standard_error": 0.074, "cells": 128, "mean_from_the_stack_with_no_layer": 0.084}, "r2SCAN": {"vacuum_step_hafnia_less_silica_eV": -1.463, "slab_gap_eV": 2.956, "highest_filled_state_shares": {"Si": 0.05, "O": 0.94, "Hf": 0.0, "Ac": 0.01, "Nb": 0.0}, "lowest_empty_state_shares": {"Si": 0.0, "O": 0.32, "Hf": 0.06, "Ac": 0.0, "Nb": 0.61}, "threshold_shift_V": -0.512, "largest_force_left_eV_per_angstrom": 0.119, "dopants": {"Ac": {"effective_coordination_number": 5.16, "oxygen_bond_angstrom": 2.471, "share_of_its_oxygens_on_Si": 0.36, "share_of_its_oxygens_on_Hf": 0.55}, "Nb": {"effective_coordination_number": 5.17, "oxygen_bond_angstrom": 1.957, "share_of_its_oxygens_on_Si": 0.19, "share_of_its_oxygens_on_Hf": 0.62}}, "Si_O_Si_bridges": 44, "oxygens_on_one_Si": 8, "O_O_bonds": 0}, "structure_from_the_learned_potentials": {"cell_angstrom": [10.5, 10.5, 30.0], "elements": "Si Si O O O Si O Si Si O O Si O O Si O O O O O O Si O O Si Si Si Si O O O Si O O O O Si O Si O O O O O Si O O O Si O O Si O Si O O Si O O O Si O Si O O O O O Si O Si O O O O Hf O Hf O Hf O O Hf O Hf Hf O O Hf O O O Hf O Hf O Hf O O O Hf O Hf O Hf Hf O Hf O O O O O O O O O O O O Hf O O O O Hf Hf O O Hf O O O Hf Hf Hf O Hf O O Hf O O O Ac O O O Nb O O O O O O O O O Nb O Nb Nb O O O Nb Nb Ac O O", "tags": "01101100010001111011011010111101100111011111110010010011101000001100010021211111222212222112121221111122111221211121212122121212122221222111221111111111111111111111111111", "positions_angstrom": [[5.265, 9.789, 6.29], [7.541, 5.775, 9.357], [1.801, 5.557, 13.604], [4.364, 3.748, 6.695], [8.598, 5.253, 10.479], [1.867, 3.981, 14.023], [2.082, 4.79, 7.345], [4.171, 7.804, 8.303], [0.012, 1.104, 7.017], [3.009, 9.435, 12.081], [4.382, 6.175, 8.022], [0.307, 8.926, 6.025], [2.952, 1.602, 7.5], [4.64, 3.843, 15.793], [8.693, 9.397, 10.988], [10.094, 0.838, 14.678], [7.215, 6.626, 12.948], [5.263, 8.869, 7.667], [9.217, 2.306, 16.78], [7.661, 7.879, 15.288], [6.665, 4.502, 8.815], [3.554, 8.072, 11.375], [1.828, 2.942, 9.221], [0.81, 10.486, 6.128], [0.038, 1.627, 13.269], [8.231, 9.89, 6.262], [1.125, 6.243, 12.275], [6.504, 7.433, 11.707], [3.12, 3.524, 13.109], [1.306, 0.899, 12.519], [0.596, 0.721, 8.515], [8.58, 1.839, 10.98], [9.114, 1.683, 12.507], [3.448, 6.298, 5.654], [4.139, 8.991, 5.364], [7.223, 8.864, 11.496], [2.681, 0.486, 11.718], [7.157, 2.555, 10.649], [2.056, 1.378, 8.833], [9.585, 9.538, 12.288], [9.253, 8.346, 9.856], [8.514, 0.376, 10.305], [6.541, 6.702, 10.248], [5.686, 3.152, 13.187], [9.964, 4.413, 10.354], [3.967, 1.405, 12.07], [1.498, 8.148, 5.234], [10.365, 4.466, 8.821], [8.754, 1.261, 15.625], [6.758, 9.815, 5.603], [2.825, 8.132, 7.445], [6.009, 3.301, 9.763], [8.307, 6.558, 8.114], [2.994, 7.885, 5.837], [3.918, 8.204, 9.822], [2.596, 0.553, 10.096], [4.377, 2.97, 12.257], [8.932, 0.849, 6.654], [0.576, 5.051, 11.326], [9.318, 9.075, 5.336], [3.603, 5.219, 6.915], [0.397, 2.699, 6.906], [4.455, 2.186, 7.301], [5.073, 0.924, 6.464], [4.816, 3.678, 10.844], [2.392, 6.976, 11.567], [5.297, 2.321, 8.7], [10.45, 8.149, 7.443], [1.056, 3.74, 8.015], [4.936, 7.67, 12.12], [9.045, 8.014, 8.273], [8.076, 9.159, 7.695], [2.144, 5.61, 24.706], [4.804, 3.843, 18.513], [9.14, 5.61, 24.703], [5.029, 6.032, 18.36], [3.208, 5.807, 17.32], [3.95, 7.21, 21.029], [8.642, 6.667, 20.578], [6.585, 8.988, 16.732], [9.133, 2.8, 24.762], [2.138, 0.359, 24.712], [0.391, 1.651, 24.34], [0.394, 0.398, 22.757], [7.327, 8.231, 20.399], [9.146, 9.489, 23.243], [9.144, 0.361, 24.714], [0.39, 3.124, 22.954], [3.892, 6.899, 24.338], [6.683, 2.567, 16.902], [3.688, 5.532, 19.98], [5.641, 8.049, 24.766], [6.057, 1.783, 18.606], [5.637, 0.359, 24.699], [0.219, 7.057, 20.859], [7.399, 0.392, 22.756], [2.142, 4.237, 23.235], [7.05, 5.382, 18.34], [9.24, 9.176, 20.874], [9.125, 4.068, 21.174], [1.258, 8.936, 17.579], [1.943, 3.688, 18.406], [9.137, 4.235, 23.237], [7.378, 5.646, 22.756], [0.369, 3.406, 20.46], [7.441, 4.958, 20.37], [0.99, 7.214, 16.473], [5.634, 4.239, 23.239], [2.144, 2.802, 24.763], [6.025, 6.598, 20.359], [2.142, 8.052, 24.764], [0.552, 3.119, 13.642], [4.159, 7.98, 19.112], [7.4, 8.47, 18.498], [7.396, 8.37, 22.954], [7.454, 0.602, 19.43], [5.637, 5.607, 24.717], [5.019, 6.008, 14.244], [3.88, 0.39, 22.751], [10.479, 1.638, 19.796], [5.642, 9.481, 23.235], [5.634, 2.8, 24.763], [0.477, 5.328, 19.825], [3.893, 8.366, 22.946], [7.756, 2.046, 14.626], [3.886, 1.65, 24.332], [3.97, 3.549, 20.339], [3.889, 3.114, 22.938], [2.07, 7.205, 21.441], [7.391, 6.899, 24.34], [0.394, 8.37, 22.944], [0.396, 5.647, 22.751], [7.384, 3.12, 22.944], [9.316, 0.147, 19.446], [0.394, 6.903, 24.334], [2.143, 9.488, 23.237], [3.896, 5.643, 22.754], [1.155, 5.659, 17.908], [5.495, 9.149, 21.014], [7.772, 3.22, 19.107], [7.387, 1.653, 24.334], [9.147, 8.05, 24.766], [9.802, 4.876, 17.446], [5.744, 4.013, 21.107], [9.775, 8.728, 14.368], [2.73, 9.637, 20.87], [5.053, 1.12, 15.122], [4.748, 9.176, 15.721], [6.692, 6.261, 14.809], [7.402, 4.682, 15.582], [8.024, 10.373, 16.069], [1.939, 4.183, 15.631], [2.177, 9.508, 15.824], [4.155, 1.765, 17.575], [5.444, 10.35, 17.886], [10.128, 9.908, 17.802], [2.582, 1.719, 15.866], [2.166, 3.606, 21.211], [8.199, 3.932, 17.365], [0.046, 7.178, 12.917], [4.059, 9.997, 19.754], [3.196, 3.3, 16.915], [5.695, 6.967, 16.618], [2.818, 10.13, 18.208], [9.748, 2.826, 10.485], [3.71, 0.211, 16.386], [5.983, 2.655, 14.991], [3.259, 7.164, 15.241], [0.922, 7.554, 19.011], [4.523, 1.423, 20.056]]}, "structure_after_r2SCAN": {"cell_angstrom": [10.5, 10.5, 30.0], "elements": "Si Si O O O Si O Si Si O O Si O O Si O O O O O O Si O O Si Si Si Si O O O Si O O O O Si O Si O O O O O Si O O O Si O O Si O Si O O Si O O O Si O Si O O O O O Si O Si O O O O Hf O Hf O Hf O O Hf O Hf Hf O O Hf O O O Hf O Hf O Hf O O O Hf O Hf O Hf Hf O Hf O O O O O O O O O O O O Hf O O O O Hf Hf O O Hf O O O Hf Hf Hf O Hf O O Hf O O O Ac O O O Nb O O O O O O O O O Nb O Nb Nb O O O Nb Nb Ac O O", "tags": "01101100010001111011011010111101100111011111110010010011101000001100010021211111222212222112121221111122111221211121212122121212122221222111221111111111111111111111111111", "positions_angstrom": [[5.265, 9.789, 6.29], [7.577, 5.75, 9.364], [1.701, 5.416, 13.66], [4.364, 3.748, 6.695], [8.638, 5.21, 10.484], [1.908, 3.838, 14.05], [2.082, 4.79, 7.345], [4.171, 7.804, 8.303], [0.012, 1.104, 7.017], [3.043, 9.344, 12.022], [4.382, 6.175, 8.022], [0.307, 8.926, 6.025], [2.952, 1.602, 7.5], [4.798, 3.48, 15.793], [8.728, 9.354, 11.013], [10.216, 0.571, 14.558], [7.329, 6.529, 12.915], [5.263, 8.869, 7.667], [9.417, 2.002, 16.63], [7.917, 7.511, 15.298], [6.665, 4.502, 8.815], [3.624, 7.957, 11.399], [1.827, 2.937, 9.226], [0.81, 10.486, 6.128], [0.098, 1.464, 13.198], [8.231, 9.89, 6.262], [1.193, 6.066, 12.228], [6.575, 7.373, 11.734], [3.19, 3.485, 13.12], [1.353, 0.816, 12.386], [0.596, 0.721, 8.515], [8.583, 1.79, 10.951], [9.184, 1.695, 12.459], [3.448, 6.298, 5.654], [4.139, 8.991, 5.364], [7.268, 8.813, 11.539], [2.735, 0.395, 11.639], [7.161, 2.52, 10.636], [2.056, 1.378, 8.833], [9.644, 9.524, 12.293], [9.267, 8.325, 9.853], [8.494, 0.318, 10.318], [6.582, 6.669, 10.265], [5.756, 2.939, 13.172], [9.982, 4.332, 10.345], [3.99, 1.335, 12.031], [1.498, 8.148, 5.234], [10.365, 4.466, 8.821], [8.904, 0.921, 15.542], [6.758, 9.815, 5.603], [2.825, 8.132, 7.445], [6.023, 3.29, 9.763], [8.307, 6.558, 8.114], [2.994, 7.885, 5.837], [3.952, 8.121, 9.844], [2.659, 0.5, 10.026], [4.423, 2.888, 12.255], [8.932, 0.849, 6.654], [0.673, 4.838, 11.308], [9.318, 9.075, 5.336], [3.603, 5.219, 6.915], [0.397, 2.699, 6.906], [4.455, 2.186, 7.301], [5.073, 0.924, 6.464], [4.846, 3.655, 10.87], [2.549, 6.779, 11.653], [5.297, 2.321, 8.7], [10.45, 8.149, 7.443], [1.056, 3.74, 8.015], [5.007, 7.604, 12.176], [9.045, 8.014, 8.273], [8.076, 9.159, 7.695], [2.545, 5.066, 24.642], [5.063, 3.387, 18.493], [9.54, 5.066, 24.638], [5.316, 5.583, 18.308], [3.457, 5.41, 17.346], [4.3, 6.772, 20.961], [9.022, 6.187, 20.519], [6.866, 8.587, 16.729], [9.534, 2.256, 24.698], [2.539, -0.185, 24.648], [0.792, 1.107, 24.276], [0.795, -0.146, 22.692], [7.687, 7.727, 20.37], [9.547, 8.945, 23.178], [9.545, -0.183, 24.649], [0.791, 2.58, 22.889], [4.292, 6.356, 24.274], [6.87, 2.226, 16.81], [4.076, 5.072, 19.958], [6.042, 7.506, 24.701], [6.369, 1.406, 18.535], [6.038, -0.185, 24.634], [0.587, 6.656, 20.779], [7.8, -0.152, 22.691], [2.543, 3.693, 23.17], [7.317, 4.992, 18.266], [9.596, 8.698, 20.84], [9.536, 3.57, 21.068], [1.504, 8.598, 17.534], [2.039, 3.26, 18.323], [9.538, 3.691, 23.172], [7.778, 5.102, 22.692], [0.784, 3.0, 20.214], [7.838, 4.487, 20.315], [1.237, 6.905, 16.418], [6.035, 3.695, 23.174], [2.545, 2.258, 24.698], [6.399, 6.12, 20.376], [2.542, 7.508, 24.7], [0.632, 2.917, 13.71], [4.599, 7.519, 19.037], [7.702, 8.057, 18.476], [7.797, 7.826, 22.889], [7.791, 0.272, 19.376], [6.038, 5.064, 24.652], [5.236, 5.634, 14.155], [4.28, -0.154, 22.686], [10.848, 1.161, 19.775], [6.043, 8.937, 23.171], [6.035, 2.256, 24.698], [0.788, 4.973, 19.696], [4.294, 7.822, 22.881], [7.836, 1.61, 14.544], [4.287, 1.106, 24.268], [4.36, 3.099, 20.353], [4.29, 2.57, 22.873], [2.437, 6.657, 21.399], [7.792, 6.355, 24.276], [0.795, 7.826, 22.879], [0.797, 5.103, 22.687], [7.785, 2.576, 22.879], [9.617, -0.267, 19.458], [0.795, 6.359, 24.27], [2.544, 8.944, 23.172], [4.297, 5.099, 22.69], [1.396, 5.315, 17.775], [5.889, 8.696, 20.96], [8.11, 2.843, 18.969], [7.788, 1.109, 24.27], [9.548, 7.506, 24.701], [10.01, 4.585, 17.319], [6.164, 3.502, 21.051], [9.958, 8.47, 14.301], [3.159, 9.069, 20.817], [5.156, 0.781, 15.005], [5.011, 8.83, 15.726], [6.894, 5.939, 14.741], [7.618, 4.32, 15.441], [8.247, 10.02, 16.046], [2.111, 3.983, 15.654], [2.419, 9.217, 15.777], [4.347, 1.356, 17.563], [5.763, 9.983, 17.873], [10.369, 9.546, 17.776], [2.745, 1.397, 15.846], [2.518, 3.141, 21.119], [8.435, 3.618, 17.214], [0.063, 7.06, 12.629], [4.461, 9.54, 19.686], [3.376, 2.889, 16.887], [5.93, 6.569, 16.527], [3.153, 9.648, 18.176], [9.727, 2.749, 10.367], [3.943, -0.149, 16.335], [6.121, 2.311, 14.917], [3.521, 6.807, 15.228], [1.275, 7.229, 18.972], [4.875, 0.966, 20.009]]}, "run_times": ["melt and quench of 2 cells with the learned potential PET-MAD, 64 runs (170 atoms): 3,037 to 6,193 s each on 4 vCPUs (AMD EPYC, Intel Xeon).", "r²SCAN relaxation, 128 runs (170 atoms): 350 to 2,711 s each on 16 vCPUs (AMD EPYC, Intel Xeon).", "HSE06 single point, 4 runs (170 atoms): 1,071 to 3,193 s each on 16 vCPUs (AMD EPYC, Intel Xeon)."]}